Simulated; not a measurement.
{"formula": "KAg2NbSe4", "space_group": "Ama2", "property": "electric field gradients and quadrupole couplings", "method": {"name": "r²SCAN+rVV10", "program": "dft", "known_error": "In our tests on 74 crystals, 83 quadrupole couplings of various elements lay typically 10% from the measured ones, and within 25% four times in five, though small ones can be far off."}, "notes": ["The gradients are for atoms at rest. Vzz is the tensor's principal value of largest size. A coupling is the size of eQVzz/h, for the isotope's tabulated quadrupole moment Q (Stone, IAEA, INDC(NDS)-0833, 2021). A site's number counts its element's sites in the structure's order.", "The remaining notes are on the crystal's structure and ground state.", "r²SCAN+rVV10 puts Cu's and Ag's filled d levels too high, so such a compound's gap is typically 0.6 to 1.1 eV too narrow, and can close."], "caution": "Some of these results are doubtful; see the notes after them.", "values": {"sites": {"K": {"Vzz_1e21_V_per_m2": -0.89, "asymmetry": 0.47, "isotope": "39K", "quadrupole_coupling_size_MHz": 1.3, "highest_NQR_line_MHz": 0.672}, "Ag1": {"Vzz_1e21_V_per_m2": -5.53, "asymmetry": 0.7}, "Ag2": {"Vzz_1e21_V_per_m2": -4.48, "asymmetry": 0.26}, "Nb": {"Vzz_1e21_V_per_m2": -1.71, "asymmetry": 0.05, "Vzz_axis": "at 48° to its shortest bond (to Se)", "isotope": "93Nb", "quadrupole_coupling_size_MHz": 13.2, "highest_NQR_line_MHz": 2.2}, "Se1": {"Vzz_1e21_V_per_m2": 10.5, "asymmetry": 0.2}, "Se2": {"Vzz_1e21_V_per_m2": 6.96, "asymmetry": 0.0}, "Se3": {"Vzz_1e21_V_per_m2": 6.93, "asymmetry": 1.0}}}, "structure": {"cell": {"a": 7.883, "b": 19.552, "c": 6.019}, "sites": [["K", "4b", 0.25, 0.1833, 0], ["Ag", "4a", 0, 0, 0.2817], ["Ag", "4b", 0.25, 0.3809, 0.2277], ["Nb", "4b", 0.25, 0.3839, 0.7269], ["Se", "4b", 0.25, 0.2802, 0.5107], ["Se", "4b", 0.25, 0.4875, 0.4903], ["Se", "8c", -0.0076, 0.3786, 0.9548]], "relaxed_in": "r²SCAN+rVV10", "starting_structure": "a calculated one from the Materials Project"}, "ground_state": {"method": "r²SCAN+rVV10", "program": "dft", "energy_above_hull_meV_per_atom": 21, "magnetic_order": "none"}, "notes_on_the_results": {"notes": ["Among the atoms of Nb, Vzz lies along 2 different directions.", "By Löwdin's projections, Nb's d orbitals hold 4.11 electrons, and dxy + dx²−y² − (dxz + dyz)/2 − dz² is −0.04, with z along the axis of Vzz. These counts move charge from anions to cations, so they compare only between sites with like neighbours, and to about 0.03 electron. A positive imbalance makes Vzz more positive, but uneven p orbitals, which aren't counted, often outweigh it.", "Where the asymmetry is near 1, Vzz's sign and axis say little."]}, "run_times": {"this_property": ["r²SCAN+rVV10 single point with electric field gradients (16 atoms, 96 k-points): 22 s on 16 vCPUs (AMD EPYC).", "r²SCAN+rVV10 single point (16 atoms, 96 k-points): 31 s on 16 vCPUs (AMD EPYC).", "Together these used 14 vCPU-minutes."]}}